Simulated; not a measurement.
{"material": "amorphous SiO₂/largely crystalline HfO₂ with an oxide layer of 75% Pm and 25% Ce", "family": "dipole layers between amorphous silica and largely crystalline hafnia", "design": {"dopant": "Ce", "codopant": "Pm", "share": 75}, "added_cations_1e14_per_cm2": {"Ce": 1.81, "Pm": 5.44}, "method": "Learned potentials made this structure. NEP89 quenched the two films, and PET-MAD relaxed them, and then, with every mass set to 25 u, melted the middle of the stack at 5000 K, held it at 3200 K for 4.5 ps, cooled it to 1400 K in 9 ps and then to 100 K, and relaxed it. r²SCAN in our DFT code at 500 eV (PAW, Γ point, dipole correction) then relaxed it for up to 12 steps, towards 0.12 eV/Å. Atoms tagged 0 stayed where the potentials put them, and those tagged 2 moved as one body. The undoped stacks' and crystalline oxides' values were calculated beforehand in our DFT code, with the same PAW files. A threshold shift is the vacuum step of a blank, which is the same stack with a layer of HfO₂, less this stack's. The learned potential is poor for open 4f shells, so it melted La in place of Pm, and only the DFT relaxation tells the two apart. There Pm is trivalent, with its 4f electrons held in the core, so their levels are left out of the gap.", "check_against_measurements": "This method missed its check: for six elements, differences between mean shifts were 0.32 V off, where 0.25 was allowed and predicting no change gives 0.44. That supports a large change's direction, and not its size. The other quantities are unchecked. No measured shift was compared for Ce. No measured shift was compared for Pm.", "limits": "There is no silicon channel, gate metal or fixed charge, and the layer was put at the interface by hand. The potentials have no explicit long-range electrostatics. PET-MAD's energies favour large dipoles more than r²SCAN's do, so it probably exaggerates differences between layers. The slab's free faces can set its gap. The melt's height is fixed by an assumed volume for each oxide, which the added thickness mostly repeats.", "note": "This is one small glass. Its step scatters from glass to glass by 0.6 to 1.2 V, depending on the layer, so only the mean of many is a prediction. A state's shares are as our DFT code divides it among the atoms, and another division would give other shares.", "caution": "Some of these results are doubtful; see the notes after them.", "zero_of_the_shifts": "The blank only adds HfO₂ to HfO₂, which should shift nothing, yet its vacuum step lies 0.26 ± 0.05 V from that of the stack with no layer, for an unknown cause. So the zero of these shifts is unsure by about that much, and those from the blank were mostly more negative than the measured ones.", "threshold_shift_of_all_cells_V": {"mean": -0.546, "standard_error": 0.064, "cells": 127, "mean_from_the_stack_with_no_layer": -0.279}, "r2SCAN": {"vacuum_step_hafnia_less_silica_eV": -0.617, "slab_gap_eV": 0.789, "highest_filled_state_shares": {"Si": 0.0, "O": 0.94, "Hf": 0.02, "Pm": 0.03, "Ce": 0.01}, "lowest_empty_state_shares": {"Si": 0.0, "O": 0.03, "Hf": 0.0, "Pm": 0.0, "Ce": 0.97}, "threshold_shift_V": -0.234, "largest_force_left_eV_per_angstrom": 0.512, "dopants": {"Ce": {"effective_coordination_number": 4.56, "oxygen_bond_angstrom": 2.242, "share_of_its_oxygens_on_Si": 0.4, "share_of_its_oxygens_on_Hf": 0.6}, "Pm": {"effective_coordination_number": 5.19, "oxygen_bond_angstrom": 2.36, "share_of_its_oxygens_on_Si": 0.43, "share_of_its_oxygens_on_Hf": 0.57}}, "Si_O_Si_bridges": 40, "oxygens_on_one_Si": 16, "O_O_bonds": 0}, "structure_from_the_learned_potentials": {"cell_angstrom": [10.5, 10.5, 29.0], "elements": "Si O Si O O O O O O Si O O O O Si Si O Si O Si O O O O Si O Si Si O O Si O O Si Si Si O O O Si O Si O O O Si Si Si Si O O O O O O O O O O O Si Si O O Si O O Si O O O O O O O Hf Hf O O Hf O O O Hf O O Hf O Hf O O Hf O Hf O O Hf Hf O O Hf O O Hf O O O O Hf Hf Hf O O O O O Hf O Hf O O O O O O O O Hf Hf O O O Hf Hf Hf O O O O O O Hf Hf O O O Pm O O Pm O O O Pm O Pm O Ce O O O Pm O Pm Ce", "tags": "000101000011010100011110011110011111011001010010000110010001110111100011112121111121212121212111112212112121222211122122222112111221221212221222111111111111111111111", "positions_angstrom": [[9.522, 5.212, 6.254], [1.116, 10.161, 7.465], [8.882, 2.516, 6.247], [0.23, 1.336, 9.012], [2.77, 6.05, 5.422], [10.198, 0.622, 12.78], [8.828, 3.955, 5.47], [6.67, 3.954, 8.82], [2.35, 8.626, 5.54], [1.227, 9.735, 5.875], [8.751, 8.882, 12.264], [5.171, 9.657, 13.772], [7.623, 1.512, 5.98], [4.409, 8.501, 9.69], [9.323, 7.994, 6.194], [3.369, 4.479, 9.003], [2.025, 3.406, 5.159], [4.542, 7.228, 8.705], [2.175, 1.933, 7.21], [3.706, 9.804, 10.349], [6.163, 2.401, 10.855], [0.305, 5.044, 11.873], [1.302, 2.672, 11.898], [5.944, 7.46, 7.886], [6.15, 8.318, 6.506], [2.727, 9.337, 11.51], [9.809, 9.602, 13.275], [9.513, 8.017, 9.254], [2.857, 0.367, 9.352], [8.635, 5.38, 7.622], [1.447, 2.0, 5.753], [4.914, 0.196, 11.018], [7.095, 1.981, 15.568], [5.619, 1.285, 12.021], [9.662, 5.652, 10.915], [1.706, 4.178, 11.562], [1.71, 0.561, 5.032], [4.253, 3.164, 9.318], [6.967, 3.923, 17.17], [3.375, 7.465, 5.99], [9.518, 6.581, 5.412], [6.236, 2.497, 16.857], [7.717, 8.217, 6.086], [4.314, 5.784, 9.405], [3.365, 7.484, 7.615], [2.111, 4.739, 6.135], [5.662, 8.112, 13.652], [8.258, 4.146, 8.597], [6.875, 0.624, 7.146], [3.033, 4.495, 7.431], [9.944, 7.774, 7.7], [4.498, 2.115, 12.858], [2.836, 4.929, 12.441], [5.924, 9.937, 6.598], [8.842, 2.826, 7.845], [8.552, 1.27, 10.331], [4.935, 7.755, 5.535], [0.576, 4.932, 6.634], [10.242, 9.147, 5.506], [10.325, 6.827, 10.023], [9.301, 0.453, 9.172], [5.786, 2.66, 9.28], [5.98, 1.523, 8.139], [9.927, 9.521, 9.634], [7.862, 7.756, 11.557], [9.006, 4.41, 10.04], [0.726, 8.875, 13.374], [1.67, 0.915, 8.362], [10.326, 1.927, 5.875], [8.086, 10.448, 7.992], [2.071, 4.407, 9.959], [5.955, 4.714, 14.728], [8.046, 3.81, 19.836], [5.099, 0.212, 16.405], [1.372, 4.671, 23.964], [5.034, 10.316, 18.511], [8.378, 6.116, 22.434], [1.319, 1.193, 20.356], [9.316, 8.777, 18.599], [10.396, 7.522, 19.791], [2.725, 5.648, 15.537], [1.549, 8.499, 19.38], [6.621, 2.28, 21.958], [10.255, 2.418, 19.648], [1.366, 2.227, 23.901], [6.882, 6.594, 17.968], [3.121, 3.523, 23.54], [1.548, 3.483, 19.336], [6.622, 3.53, 23.544], [3.282, 0.962, 18.242], [4.876, 9.921, 23.96], [3.038, 2.298, 19.846], [10.119, 7.523, 21.943], [3.058, 7.228, 19.708], [8.364, 1.185, 20.267], [9.994, 1.062, 18.159], [8.351, 10.446, 18.588], [3.298, 1.495, 16.319], [6.626, 10.25, 22.147], [8.378, 9.928, 23.958], [6.465, 2.64, 19.986], [3.126, 4.994, 22.148], [1.353, 6.161, 20.355], [6.518, 7.474, 19.747], [10.122, 10.249, 22.136], [6.528, 1.546, 18.19], [3.12, 2.273, 21.952], [8.644, 5.513, 15.977], [4.876, 0.864, 22.438], [10.126, 8.776, 23.526], [1.373, 0.861, 22.425], [10.114, 2.277, 21.946], [9.474, 2.879, 14.425], [4.943, 6.428, 20.366], [8.314, 6.506, 20.213], [8.374, 2.235, 23.91], [4.876, 6.112, 22.437], [9.804, 3.649, 17.964], [3.127, 8.775, 23.53], [6.636, 7.528, 21.952], [3.129, 7.521, 21.948], [3.128, 10.246, 22.14], [4.87, 4.673, 23.968], [8.989, 9.894, 14.669], [3.192, 5.969, 18.2], [1.375, 7.48, 23.896], [4.47, 8.472, 18.759], [7.847, 4.0, 14.982], [8.385, 5.087, 18.312], [8.385, 7.484, 23.908], [6.625, 5.0, 22.154], [10.0, 6.348, 18.17], [8.373, 0.868, 22.432], [1.375, 6.107, 22.43], [6.744, 10.36, 14.969], [4.868, 2.23, 23.914], [0.216, 7.408, 15.617], [4.881, 7.48, 23.906], [8.375, 4.678, 23.965], [10.124, 4.994, 22.144], [4.743, 3.466, 19.611], [6.631, 8.778, 23.536], [10.121, 3.524, 23.536], [1.376, 9.921, 23.951], [6.831, 8.191, 14.825], [4.91, 0.937, 20.284], [10.434, 1.406, 15.862], [8.505, 6.28, 11.858], [6.365, 7.723, 12.176], [4.816, 5.705, 16.548], [7.99, 7.88, 9.917], [4.52, 7.002, 13.877], [1.775, 2.725, 16.494], [2.19, 0.632, 12.768], [2.106, 0.524, 15.072], [1.292, 4.931, 17.329], [6.724, 9.471, 19.418], [8.933, 2.34, 12.195], [7.594, 3.841, 12.923], [7.688, 9.969, 16.772], [4.717, 2.954, 16.522], [5.192, 4.546, 12.7], [6.94, 0.922, 12.936], [2.066, 6.932, 13.871], [8.959, 7.764, 16.312]]}, "structure_after_r2SCAN": {"cell_angstrom": [10.5, 10.5, 29.0], "elements": "Si O Si O O O O O O Si O O O O Si Si O Si O Si O O O O Si O Si Si O O Si O O Si Si Si O O O Si O Si O O O Si Si Si Si O O O O O O O O O O O Si Si O O Si O O Si O O O O O O O Hf Hf O O Hf O O O Hf O O Hf O Hf O O Hf O Hf O O Hf Hf O O Hf O O Hf O O O O Hf Hf Hf O O O O O Hf O Hf O O O O O O O O Hf Hf O O O Hf Hf Hf O O O O O O Hf Hf O O O Pm O O Pm O O O Pm O Pm O Ce O O O Pm O Pm Ce", "tags": "000101000011010100011110011110011111011001010010000110010001110111100011112121111121212121212111112212112121222211122122222112111221221212221222111111111111111111111", "positions_angstrom": [[9.522, 5.212, 6.254], [1.116, 10.161, 7.465], [8.882, 2.516, 6.247], [0.217, 1.316, 9.007], [2.77, 6.05, 5.422], [10.044, 0.481, 12.842], [8.828, 3.955, 5.47], [6.67, 3.954, 8.82], [2.35, 8.626, 5.54], [1.227, 9.735, 5.875], [8.619, 8.837, 12.274], [4.724, 9.483, 13.439], [7.623, 1.512, 5.98], [4.404, 8.491, 9.659], [9.323, 7.994, 6.194], [3.33, 4.475, 9.005], [2.025, 3.406, 5.159], [4.542, 7.228, 8.705], [2.175, 1.933, 7.21], [3.688, 9.81, 10.241], [6.106, 2.395, 10.836], [0.244, 5.019, 11.867], [1.063, 2.539, 11.764], [5.944, 7.46, 7.886], [6.15, 8.318, 6.506], [2.614, 9.375, 11.299], [9.865, 9.374, 13.191], [9.523, 8.003, 9.253], [2.916, 0.422, 9.26], [8.635, 5.38, 7.622], [1.447, 2.0, 5.753], [4.949, 0.145, 10.833], [6.586, 1.875, 15.307], [5.459, 1.242, 11.895], [9.61, 5.642, 10.913], [1.551, 4.028, 11.48], [1.71, 0.561, 5.032], [4.236, 3.172, 9.312], [6.506, 3.712, 17.062], [3.375, 7.465, 5.99], [9.518, 6.581, 5.412], [5.779, 2.335, 16.625], [7.717, 8.217, 6.086], [4.257, 5.788, 9.415], [3.365, 7.484, 7.615], [2.111, 4.739, 6.135], [5.37, 8.0, 13.296], [8.258, 4.146, 8.597], [6.875, 0.624, 7.146], [3.033, 4.495, 7.431], [9.944, 7.774, 7.7], [4.254, 1.988, 12.688], [2.678, 4.678, 12.407], [5.924, 9.937, 6.598], [8.842, 2.826, 7.845], [8.503, 1.234, 10.3], [4.935, 7.755, 5.535], [0.576, 4.932, 6.634], [10.242, 9.147, 5.506], [10.309, 6.794, 10.018], [9.295, 0.427, 9.159], [5.765, 2.67, 9.257], [5.98, 1.523, 8.139], [9.929, 9.508, 9.649], [7.771, 7.732, 11.471], [8.987, 4.385, 10.042], [0.763, 8.655, 13.009], [1.67, 0.915, 8.362], [10.326, 1.927, 5.875], [8.086, 10.448, 7.992], [1.998, 4.326, 9.914], [5.548, 4.606, 14.69], [7.667, 3.628, 19.571], [4.561, 0.042, 16.14], [0.813, 4.538, 23.622], [4.483, 10.181, 18.274], [7.818, 5.983, 22.092], [0.776, 1.115, 20.014], [8.825, 8.648, 18.199], [9.871, 7.442, 19.482], [2.535, 5.394, 15.337], [1.013, 8.408, 19.066], [6.061, 2.148, 21.616], [9.719, 2.349, 19.278], [0.807, 2.095, 23.559], [6.238, 6.335, 17.73], [2.562, 3.391, 23.198], [1.039, 3.381, 18.937], [6.063, 3.398, 23.202], [2.732, 0.842, 17.958], [4.316, 9.789, 23.619], [2.484, 2.211, 19.521], [9.56, 7.39, 21.601], [2.483, 7.091, 19.416], [7.806, 1.019, 19.907], [9.472, 0.988, 17.785], [7.854, 10.323, 18.183], [2.793, 1.41, 16.076], [6.066, 10.117, 21.805], [7.819, 9.795, 23.616], [6.037, 2.508, 19.645], [2.566, 4.862, 21.807], [0.768, 6.058, 20.044], [5.928, 7.338, 19.419], [9.563, 10.117, 21.795], [6.033, 1.318, 17.89], [2.561, 2.14, 21.611], [8.127, 5.428, 15.823], [4.316, 0.732, 22.096], [9.566, 8.644, 23.185], [0.814, 0.729, 22.084], [9.555, 2.144, 21.605], [9.075, 2.71, 14.305], [4.374, 6.247, 20.027], [7.78, 6.382, 19.862], [7.814, 2.102, 23.568], [4.316, 5.98, 22.095], [9.322, 3.596, 17.622], [2.568, 8.643, 23.189], [6.076, 7.396, 21.61], [2.57, 7.389, 21.606], [2.568, 10.113, 21.798], [4.31, 4.541, 23.627], [9.413, 9.436, 14.75], [2.536, 5.815, 17.95], [0.816, 7.347, 23.554], [3.929, 8.349, 18.572], [7.413, 3.882, 14.852], [7.919, 5.015, 18.07], [7.826, 7.352, 23.567], [6.065, 4.868, 21.813], [9.564, 6.246, 17.858], [7.814, 0.736, 22.09], [0.815, 5.975, 22.088], [6.116, 10.27, 14.756], [4.309, 2.098, 23.572], [-0.027, 6.781, 15.241], [4.321, 7.348, 23.565], [7.815, 4.546, 23.623], [9.565, 4.862, 21.802], [4.294, 3.319, 19.156], [6.071, 8.645, 23.195], [9.562, 3.392, 23.194], [0.817, 9.789, 23.609], [6.512, 8.19, 14.479], [4.385, 0.817, 19.97], [10.088, 1.161, 15.574], [8.434, 6.268, 11.826], [6.221, 7.714, 11.89], [4.346, 5.146, 16.705], [7.99, 7.867, 9.847], [4.293, 6.81, 13.34], [1.281, 2.64, 16.151], [1.961, 0.515, 12.592], [1.722, 0.363, 14.821], [0.766, 4.856, 16.887], [6.229, 9.304, 18.965], [8.718, 2.24, 12.181], [7.293, 3.82, 12.823], [7.362, 9.93, 16.287], [4.265, 2.789, 16.302], [4.937, 4.476, 12.646], [6.704, 0.811, 12.859], [1.885, 6.619, 13.66], [8.777, 7.603, 15.962]]}, "notes_on_the_results": {"known_limit": "Where our DFT code holds a lanthanide's 4f shell in the core, it uses pslibrary's PAW files with an added f projector. That projector was set by agreement with VASP, so a repeat in VASP isn't wholly independent. "}, "run_times": ["melt and quench of 2 cells with the learned potential PET-MAD, 64 runs (165 atoms): 2,588 to 6,067 s each on 4 vCPUs (AMD EPYC, Intel Xeon).", "r²SCAN relaxation in our DFT code, 128 runs (165 atoms): 529 to 2,604 s each on 16 vCPUs (AMD EPYC, Intel Xeon).", "HSE06 single point in our DFT code, 4 runs (165 atoms): 817 to 1,322 s each on 16 vCPUs (AMD EPYC, Intel Xeon)."]}